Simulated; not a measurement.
{"formula": "Pt2Ge", "space_group": "P-62m", "property": "surface energy and work function", "of": {"face": "(0 0 0 1)", "terminations": ["Pt3Ge2, with Pt3Ge at 1.78 Å beneath it as cut", "Pt3Ge, with Pt3Ge2 at 1.78 Å beneath it as cut"]}, "method": {"name": "r²SCAN on a slab", "program": "dft", "known_error": "In our r²SCAN tests, work functions were 0.2 eV too low on average and up to 0.7 (37 faces of 16 crystals), and five elements' mean surface energies within 21% of measurement; compounds' are untested."}, "notes": ["The surface stress is rough: in our test on one face of a metal, it went from 0.8 to 1.9 N/m with the mesh and the thickness.", "The cut breaks 23.0 Pt–Ge (2.60 to 2.76 Å) and 23.0 Pt–Pt (2.89 to 2.90 Å) bonds per nm², for the two new faces together.", "The slab's two sides differ, so its energy and stress are their means, and any pair of numbers is in the order of the terminations.", "The slab is bare and stoichiometric. A learned potential (PET-OMat) chose its cut and starting positions, from which r²SCAN relaxed it, with its middle held. A reconstruction may have been missed, and no other thickness was tried.", "The values leave out spin–orbit coupling.", "The remaining notes are on the crystal's structure and ground state.", "A real form can lie above another if it is made at high pressure or temperature. DFT can also misrank two forms, as r²SCAN puts rutile above anatase, and hcp Co above bcc."], "caution": "Some of these results are doubtful; see the notes after them.", "values": {"mean_surface_energy_J_per_m2": 1.36, "work_function_eV": [4.95, 5.16], "mean_tensile_surface_stress_averaged_over_directions_N_per_m": 2.0, "outer_atoms_move_out_from_slab_middle_A": [{"Pt": -0.14, "Ge": 0.02}, {"Pt": -0.2, "Ge": -0.08}]}, "structure": {"cell": {"a": 6.724, "c": 3.558}, "sites": [["Pt", "3f", 0.3782, 0, 0], ["Pt", "3g", 0.7171, 0, 0.5], ["Ge", "1a", 0, 0, 0], ["Ge", "2d", "1/3", "2/3", 0.5]], "relaxed_in": "r²SCAN", "starting_structure": "a calculated one from the Materials Project", "slab": {"atoms": 54, "thickness_A": 10.7, "surface_cell": {"a": 6.72, "b": 11.65, "gamma": 90.0}}}, "ground_state": {"method": "r²SCAN", "program": "dft", "energy_above_hull_meV_per_atom": 69, "magnetic_order": "none"}, "notes_on_the_results": {"notes": ["Relaxing moves Ge atoms by up to 1.4 Å, so the values are of a face that has rearranged, and may no longer end as it was cut.", "The remaining notes are on the crystal's structure and ground state.", "The crystal lies 69 meV per atom above another structure of this formula, one built by analogy with a form of Pt₂Si, in space group I4/mmm."]}, "run_times": {"this_property": ["The learned potential PET-OMat, first guess at the structure, which DFT may not use (9 atoms): 8 s on 4 vCPUs (Intel Xeon).", "The learned potential PET-OMat, screening and relaxations of candidate slabs, 3 runs (at most 112 atoms): from 67 s (1 face) to 11 min (12 faces) on 16 vCPUs, summing to 14 min.", "r²SCAN relaxation in a fixed cell, 4 runs (cell with vacuum): from 72 s (27 atoms, 66 k-points, 5 steps) to 5.3 min (90 atoms, 15 k-points, 6 steps) on 16 vCPUs (AMD EPYC), summing to 11 min.", "r²SCAN single point, 6 runs: from 59 s (18 atoms, 855 k-points) to 4.7 min (90 atoms, 32 k-points, cell with vacuum) on 16 vCPUs (AMD EPYC), summing to 13 min.", "r²SCAN single point, 2 runs (9 atoms, 1,728 k-points): 2.3 min each on 4 vCPUs (AMD EPYC).", "Together these used 11 vCPU-hours.", "These runs were for 4 cuts of its faces together."]}}